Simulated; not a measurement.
{"material": "amorphous Ge₃₉Se₆₁", "family": "selector and phase-change alloys", "design": {"base": "Se", "second": "Ge", "second_percent": 39, "third": null, "third_percent": 0, "fourth": null, "fourth_percent": 0}, "nominal_atomic_percent": {"Ge": 39.0, "Se": 61.0}, "method": "One cell of this glass, which learned potentials quenched from the melt and DFT then relaxed. One cell's values scatter about the glass's. The melts were cooled under a load, which was chosen to bring six trial glasses near their measured densities. So fast a quench leaves more disorder than a real glass has, and the composition may really crystallise or unmix. VASP then calculated the cells in r²SCAN+rVV10 at one k-point, without spin. A cell counts as relaxed if no force is over 0.15 eV/Å. A learned potential proposes how the ions follow a strain or a field, and directions in which it slides are pinned. That can leave one cell's modulus a fifth too high. The moduli are Voigt's averages, an upper bound. Neighbours are counted within 0.4 Å of the sum of their covalent radii but not across four-membered rings, and their means are over the atoms. The mean bond length averages each kind of bond's median. The formation energy is from the elements' crystals and molecules, whose runs had their own cutoff and k-meshes, with no correction. The electrons' responses are plain r²SCAN's. The spectrum is of independent electrons on a finer mesh, with the empty bands raised by HSE06's shift. Tauc's line is fitted where α is 100,000 to 400,000 per cm. The index is at 1550 nm, from that spectrum alone. The index leaves out the defects' absorption, below the Tauc gap or under 0.25 eV in r²SCAN. A nearly gapless cell's index can be a fifth from the others'.", "check_against_measurements": {"summary": "Against measurements on chalcogenide films and glasses, this method's mean error, and its root-mean-square error in a change, were: density 3% low and 4% (32 cases, and 1 with no value); Young's modulus 14% low and 20% (32 cases); index 7% high and 11% (18 cases); dielectric constant κ 4% high and 24% (8 cases, and 2 with no value); Tauc gap 22% low and 29% (27 cases). Over amorphous materials of all sorts, they were 1% high and 2% for 50 bond lengths, and 1% high and 13% for 53 coordination numbers. Between like materials the Tauc gap did no better than predicting no change. There were too few cases to judge dielectric constant κ. No formation energy or thermal conductivity was compared.", "properties": {"density": {"bar": "met", "least_change_taken_as_resolved": "10%"}, "Young's modulus": {"bar": "missed, with an error in a change of 20%, against a bar of 13% and 44% for predicting no change", "least_change_taken_as_resolved": "22%"}, "refractive index": {"bar": "missed, with an error in a change of 11%, against a bar of 3.5% and 22% for predicting no change", "least_change_taken_as_resolved": "13%"}, "mean bond length": {"bar": "missed, with an error in a change of 2.7% among films, against a bar of 2% and 22% for predicting no change", "least_change_taken_as_resolved": "4%"}, "mean coordination number": {"bar": "missed, with an error in a change of 13% (15% among films), against a bar of 10% and 69% for predicting no change", "least_change_taken_as_resolved": "17%"}}, "failed": {"Tauc gap, between like materials": "an error in a change of 29%, against a bar of 9% and 24% for predicting no change"}}, "atoms_in_the_cell": {"Ge": 39, "Se": 61}, "density_g_per_cm3": 4.537, "youngs_modulus_gpa": 22.476, "mean_coordination": 2.74, "mean_bond_length_angstrom": 2.407, "formation_energy_ev_per_atom": -0.19, "static_dielectric_constant": 13.18, "refractive_index": 2.813, "tauc_gap_ev": 1.332, "bulk_modulus_gpa": 16.628, "shear_modulus_gpa": 8.816, "electronic_dielectric_constant": 7.574, "hse06_gap_between_levels_at_gamma_ev": 1.265, "failures": [], "structure_from_the_learned_potential": {"cubic_cell_side_angstrom": 14.029, "positions_angstrom": {"Ge": [[7.613, 4.354, 5.808], [6.654, 0.264, 0.396], [13.933, 4.851, 7.935], [4.518, 12.891, 0.641], [3.774, 10.59, 2.611], [7.373, 7.034, 13.798], [7.022, 12.116, 6.128], [6.181, 8.205, 9.939], [1.744, 2.716, 1.77], [12.43, 7.767, 5.438], [9.523, 12.952, 0.264], [7.749, 1.163, 7.505], [12.655, 1.74, 10.52], [10.661, 6.353, 0.182], [11.654, 0.085, 13.561], [2.297, 5.164, 4.613], [10.492, 8.615, 12.703], [8.523, 5.807, 3.231], [3.948, 2.138, 13.328], [1.712, 9.248, 5.278], [10.918, 10.159, 6.792], [4.107, 7.258, 6.903], [4.297, 5.241, 1.114], [0.678, 12.318, 3.396], [4.117, 0.137, 7.404], [9.329, 12.267, 3.502], [8.799, 4.636, 10.636], [12.717, 0.728, 2.893], [0.865, 8.691, 11.565], [4.372, 10.629, 8.671], [7.949, 11.758, 8.396], [11.199, 0.331, 7.503], [12.761, 3.576, 5.005], [12.662, 5.856, 11.284], [2.331, 3.165, 6.352], [12.899, 10.968, 12.133], [2.258, 1.524, 10.026], [6.021, 5.047, 8.948], [3.895, 8.241, 13.781]], "Se": [[1.609, 10.995, 1.674], [8.078, 8.891, 12.571], [7.949, 6.471, 9.016], [0.051, 10.411, 10.148], [0.881, 6.45, 10.761], [7.603, 10.675, 4.422], [8.528, 0.429, 1.934], [12.493, 1.869, 0.855], [12.568, 5.085, 13.492], [0.191, 7.998, 3.916], [6.507, 3.668, 10.765], [13.961, 2.518, 6.807], [13.47, 9.023, 13.446], [12.158, 4.056, 9.583], [0.12, 4.499, 3.395], [6.315, 11.503, 10.035], [5.493, 4.146, 6.796], [9.044, 3.159, 7.34], [0.64, 2.12, 11.667], [3.661, 1.362, 5.473], [10.596, 10.989, 11.903], [5.311, 6.581, 12.724], [2.089, 13.683, 8.574], [2.457, 7.056, 1.126], [2.708, 4.121, 13.503], [3.037, 9.526, 11.978], [4.193, 6.508, 9.389], [5.783, 1.078, 8.819], [13.685, 12.998, 12.983], [1.059, 11.513, 5.581], [2.735, 0.642, 0.653], [6.14, 2.606, 0.038], [8.39, 6.557, 5.502], [12.845, 13.795, 9.278], [7.164, 7.417, 2.122], [12.43, 12.416, 2.654], [9.437, 10.91, 1.4], [3.832, 8.907, 4.264], [3.616, 3.644, 3.144], [10.751, 1.58, 11.882], [4.655, 12.681, 3.097], [10.517, 8.984, 4.72], [9.391, 9.906, 8.581], [7.542, 0.28, 5.34], [7.925, 13.351, 12.599], [1.995, 8.47, 7.464], [4.608, 11.993, 6.479], [9.129, 13.823, 8.97], [11.825, 5.449, 6.249], [11.189, 1.933, 4.309], [12.743, 8.793, 7.534], [11.4, 12.347, 6.107], [4.076, 0.824, 11.357], [10.799, 5.779, 2.537], [5.274, 9.826, 0.882], [2.643, 3.537, 8.762], [0.907, 0.7, 3.756], [7.591, 3.621, 3.557], [8.69, 5.092, 13.374], [5.881, 9.005, 7.51], [11.001, 7.366, 10.618]]}}, "structure_relaxed_by_dft": {"cubic_cell_side_angstrom": 14.094, "positions_angstrom": {"Ge": [[7.658, 4.357, 5.802], [6.701, 0.237, 0.452], [14.071, 4.847, 8.016], [4.566, 12.931, 0.566], [3.763, 10.594, 2.58], [7.469, 7.06, 13.803], [7.104, 12.16, 6.149], [6.206, 8.233, 9.957], [1.703, 2.833, 1.592], [12.477, 7.753, 5.549], [9.61, 12.925, 0.138], [7.804, 1.16, 7.532], [12.734, 1.838, 10.605], [10.775, 6.389, 0.195], [11.689, 0.085, 13.601], [2.193, 5.171, 4.62], [10.564, 8.952, 13.052], [8.656, 5.767, 3.194], [4.042, 2.151, 13.382], [1.706, 9.281, 5.325], [10.946, 10.143, 6.92], [4.122, 7.276, 6.942], [4.286, 5.355, 1.081], [0.654, 12.376, 3.412], [4.16, 0.136, 7.413], [9.354, 12.284, 3.412], [8.837, 4.661, 10.807], [12.71, 0.727, 2.948], [0.876, 8.863, 11.553], [4.383, 10.675, 8.621], [7.959, 11.799, 8.45], [11.219, 0.281, 7.589], [12.778, 3.57, 5.107], [12.717, 5.973, 11.447], [2.315, 3.151, 6.385], [12.915, 11.147, 12.153], [2.285, 1.5, 10.097], [6.082, 5.065, 8.977], [3.923, 8.287, 13.732]], "Se": [[1.571, 11.024, 1.692], [8.083, 8.969, 12.626], [8.01, 6.494, 9.11], [0.075, 10.634, 10.179], [0.842, 6.606, 10.784], [7.657, 10.712, 4.426], [8.653, 0.386, 1.902], [12.32, 1.882, 0.942], [12.691, 5.003, 13.567], [0.165, 7.985, 4.009], [6.51, 3.67, 10.8], [14.016, 2.503, 6.893], [13.575, 9.178, 13.443], [12.26, 4.149, 9.691], [0.05, 4.415, 3.445], [6.275, 11.569, 10.046], [5.527, 4.225, 6.796], [9.075, 3.171, 7.371], [0.68, 2.096, 11.755], [3.638, 1.349, 5.486], [10.622, 11.341, 11.842], [5.355, 6.586, 12.767], [2.188, 13.691, 8.651], [2.398, 7.127, 0.958], [2.816, 4.159, 13.458], [3.126, 9.573, 11.888], [4.216, 6.509, 9.41], [5.807, 1.124, 8.81], [13.754, 13.101, 13.158], [1.112, 11.574, 5.6], [2.835, 0.708, 0.704], [6.243, 2.581, 0.003], [8.495, 6.531, 5.482], [12.93, 13.969, 9.341], [7.328, 7.414, 2.086], [12.432, 12.459, 2.776], [9.408, 10.909, 1.328], [3.801, 8.907, 4.242], [3.532, 3.731, 3.08], [10.8, 1.627, 11.933], [4.758, 12.663, 3.017], [10.585, 8.993, 4.809], [9.397, 9.943, 8.697], [7.648, 0.252, 5.365], [7.911, 13.38, 12.663], [2.009, 8.525, 7.524], [4.667, 12.064, 6.449], [9.118, 13.876, 9.058], [11.878, 5.454, 6.365], [11.213, 1.921, 4.432], [12.766, 8.76, 7.665], [11.364, 12.337, 6.216], [4.138, 0.842, 11.398], [10.892, 5.525, 2.523], [5.273, 9.823, 0.867], [2.659, 3.519, 8.812], [0.89, 0.694, 3.675], [7.608, 3.617, 3.563], [8.704, 5.053, 13.454], [5.922, 9.023, 7.501], [10.964, 7.416, 10.976]]}}, "run_times": ["melt and quench on a learned NEP in LAMMPS, and an anneal on PET-MAD-S 1.6, 6 runs (100 atoms): 710 to 750 s each on 4 vCPUs (Intel Xeon).", "r²SCAN+rVV10 relaxation in VASP, 6 runs (100 atoms): 349 to 3,459 s each on 16 vCPUs (AMD EPYC, Intel Xeon).", "r²SCAN response to a field in VASP, 4 runs (100 atoms): 1,932 to 2,663 s each on 16 vCPUs (AMD EPYC).", "r²SCAN+rVV10 force constants in VASP, 4 runs (100 atoms): 472 to 861 s each on 16 vCPUs (AMD EPYC, Intel Xeon).", "r²SCAN+rVV10 elastic constants in VASP, 6 runs (100 atoms): 705 to 1,176 s each on 16 vCPUs (AMD EPYC, Intel Xeon).", "HSE06 levels in VASP, 4 runs (100 atoms): 139 to 193 s each on 16 vCPUs (AMD EPYC, Intel Xeon).", "r²SCAN optical spectrum in VASP, 4 runs (100 atoms): 333 to 849 s each on 16 vCPUs (AMD EPYC, Intel Xeon)."]}